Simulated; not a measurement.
{"formula": "BaIrO3", "space_group": "R-3m", "property": "orbital make-up of the electronic states", "method": {"name": "r²SCAN, with Löwdin's projections of the states", "program": "our DFT code", "known_error": "In our tests on 61 crystals, our DFT code and VASP agreed within 0.05 eV on a centre and 1 point on a share nine times in ten, but another choice of orbitals often changes a share by 10 to 60% of itself, and typically moves a centre by 0.1 eV, or by 0.3 for an early metal's d and 0.7 for a metal's p."}, "notes": ["Our DFT code projects the states on free atoms' orbitals, made orthogonal by Löwdin's method, and our own script averages over energy, so counts and shares are approximate.", "A shell's centre is the mean energy of the middle 80% of its filled states, over all its element's atoms, and its marks are the means around their 10% and 90% points. Its count includes its share of the bonds, so a formally empty shell has one too.", "What a shell has below the lowest energy that is counted, as in the 2s bands of N, O and F, is left out, so its count can be short.", "Energies are from the Fermi level, and states are counted down to −12 eV, or −17 for Ba 5p. A shell may have gaps between its marks, so its centre is a mean and needn't be a level. Weight in a distant band can pull a mark far out, and the centre too.", "Densities of states are of both spins, and are converged to about 5%, except beside narrow peaks and in dips. Those at the Fermi level are averaged over about 0.1 eV, so beside a steep edge they take in its tail.", "The rest of the states lies in shells that aren't named, such as most elements' outer s, or in no orbital, as between the atoms. Most metals' empty p shells aren't projected on, so their neighbours' counts and shares take in part of that weight.", "The empty d shell of Ba is projected on for the shares, and not for the counts.", "The d shell of Ba is wide enough to take in part of the neighbours' states, so its weight at the Fermi level can be too high.", "These states are calculated without spin–orbit coupling, which would split Ba 5p and Ir 5d.", "The remaining notes are on the crystal's structure and ground state.", "Without a U, r²SCAN can turn an insulating oxide or halide with moments into a metal.", "r²SCAN can give a metal moments that are too large, or that the real one lacks, and can choose the wrong order."], "caution": "The crystal's structure or ground state is in some doubt; see the notes after the results.", "values": {"filled_shells": {"Ba 5p": {"electrons_per_atom": 5.9, "centre_eV": -12.45, "lower_mark_eV": -12.7, "upper_mark_eV": -11.4}, "Ir 5d": {"electrons_per_atom": 6.7, "centre_eV": -4.23, "lower_mark_eV": -7.6, "upper_mark_eV": -0.6}, "O 2p": {"electrons_per_atom": 5.0, "centre_eV": -4.29, "lower_mark_eV": -7.1, "upper_mark_eV": -1.5}}, "states_at_the_fermi_level_per_eV_per_atom": 0.39, "mean_states_per_eV_per_atom_in_ranges_from_the_fermi_level": {"−1.5 to 0 eV": 0.46, "−0.3 to 0 eV": 0.46, "0 to 0.3 eV": 0.26, "0 to 1.5 eV": 0.14}, "shares_at_the_fermi_level_percent": {"Ir 5d": 53, "O 2p": 42, "Ba 5d": 3, "the rest": 2}, "states_at_the_fermi_level_per_eV_per_atom_of_its_element": {"Ba 5d": 0.061, "Ir 5d": 1.04, "O 2p": 0.27}}, "structure": {"cell": {"a": 5.782, "c": 21.794}, "sites": [["Ba", "3a", 0, 0, 0], ["Ba", "6c", 0, 0, 0.22], ["Ir", "3b", 0, 0, 0.5], ["Ir", "6c", 0, 0, 0.3846], ["O", "9e", 0.5, 0, 0], ["O", "18h", 0.1582, 0.8418, 0.5583]], "relaxed_in": "r²SCAN", "starting_structure": "a calculated one from the Alexandria database"}, "ground_state": {"method": "r²SCAN", "program": "our DFT code", "energy_above_hull_meV_per_atom": 17, "magnetic_order": "antiferromagnetic", "kind_of_order_is_decided_in_this_method": false}, "notes_on_the_results": {"notes": ["Within 1.5 eV of the Fermi level the density of states, per eV and atom and averaged over about 0.1 eV, is highest (0.73) at −0.75 eV. It stays above half of that from −1.03 to +0.08 eV. Unaveraged, it is under 0.002, as in a gap or a very light band, from about +1.03 to +1.53 eV.", "The remaining notes are on the crystal's structure and ground state.", "The crystal lies 17 meV per atom above another structure of this formula, one from our own calculations in space group Pnma.", "Another structure of this formula, a measured one (COD 4124001) in space group C2/m, lies 6 meV per atom below the crystal.", "The magnetic order is undecided, since the lowest states are too close to rank with confidence.", "The Ir ions lie on a symmetry axis and, by a rough count from the net moment, may have their d level partly filled. Uniform strains that split it led to no clearly lower state, but no run started from a Jahn–Teller distortion that alternates from ion to ion. So r²SCAN could have missed a gap that needs such a distortion, or an order of the orbitals or charges.", "Spin–orbit coupling takes the ground state's largest spin moment from 0.26 to 0.06 μB."]}, "run_times": {"this_property": ["Our DFT code, r²SCAN single point with density of states, 2 runs (30 atoms, 7×7×7 k-mesh, 13×13×13 k-mesh for the density of states, spin-polarised): 9.1 to 12 min each on 16 vCPUs (AMD EPYC).", "Of these, the runs added for the analysis of the shells (methods run: r²SCAN) used 3.1 vCPU-hours.", "Of these, the runs added for the analysis of the Fermi level (methods run: r²SCAN) used 2.4 vCPU-hours.", "A calculation may also rest on runs that weren't added for it."]}}